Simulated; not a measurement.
{"formula": "Ba2NpTaO6", "space_group": "C2/m", "property": "magnetic ground state among collinear orders", "method": {"name": "r²SCAN+U (U = 1 eV on Np)", "program": "dft", "known_error": "Our tests don't give its error for the magnetic order of a compound of Np or Pu, and it can choose the wrong order, or give one to a crystal that really has none."}, "notes": ["The moments are spins alone, and a site's is that within a sphere whose radius is about 0.4 of its atom's shortest bond.", "The values with spin–orbit coupling rest on a further run, with no atom moved and the spins started along c. All the others leave it out. A small change in an actinide's spin doesn't show that the coupling matters little.", "The moments on neptunium are the spins alone, without the orbital moment, which opposes the spin and is usually as large or larger. The real moments on neptunium, and their order, may be quite different, or they may vanish.", "With spin–orbit coupling a gap in r²SCAN+U is usually too narrow, so it needn't be nearer the real one than the gap without."], "caution": "Some of these results are doubtful; see the notes after them.", "structure": {"cell": {"a": 10.477, "b": 6.046, "c": 6.127, "beta": 124.98}, "sites": [["Ba", "4i", 0.2471, 0, 0.7392], ["Np", "2a", 0, 0, 0], ["Ta", "2d", 0, 0.5, 0.5], ["O", "4i", 0.2713, 0, 0.2084], ["O", "8j", 0.0358, 0.2668, 0.3086]], "relaxed_in": "r²SCAN+U (U = 1 eV on Np)", "starting_structure": "a calculated one from the Open Quantum Materials Database"}, "values": {"magnetic_order": "antiferromagnetic", "kind_of_order_is_decided_in_this_method": true, "net_moment_μB_per_formula_unit": 0.0, "site_moments_μB": {"Np": [3.35, -3.35]}, "with_spin_orbit": {"sizes_of_spin_moments_μB": {"Np": 3.2}}, "without_it_on_the_same_k_points": {"sizes_of_spin_moments_μB": {"Np": 3.35}}, "list_of_orders": [{"order": "the ground state's order (spins opposed in 2/3 of the Np–Np pairs at 6.05 Å, half at 6.11 Å and none at 6.13 Å)", "energy_meV_per_magnetic_atom": -6.9}, {"order": "spins opposed in 2/3 of the Np–Np pairs at 6.05 Å, none at 6.11 Å and all at 6.13 Å", "energy_meV_per_magnetic_atom": -3.3}, {"order": "spins opposed in 2/3 of the Np–Np pairs at 6.05 Å, half at 6.11 Å and all at 6.13 Å", "energy_meV_per_magnetic_atom": -3.1}, {"order": "spins opposed in none of the Np–Np pairs at 6.05 Å, all at 6.11 Å and all at 6.13 Å", "energy_meV_per_magnetic_atom": -3.1}, {"order": "parallel spins", "energy_meV_per_magnetic_atom": 0}]}, "ground_state": {"method": "r²SCAN+U", "program": "dft", "energy_above_hull_meV_per_atom": 0}, "notes_on_the_results": {"notes": ["By their coarse meshes of k-points, the list's energies can be several meV off.", "The crystal's relaxation began in space group P-1 with 10 atoms in the primitive cell, and ended within 0.03 Å of the higher symmetry of space group C2/m.", "Spins are opposed in 2/3 of the Np–Np pairs at 6.05 Å and in half at 6.11 Å. The spins form alternating (1 −1 0) layers, 4.9 Å apart. With its spins parallel, the net moment is 4.00 μB per formula unit, which counts the spin outside the spheres too.", "This is the lowest state found from six collinear starts. The list's distances and energies, per Np, are from rougher runs with fewer k-points, on the structure relaxed from parallel spins. With the two compared states relaxed and with the full k-points, this state lies 1.7 meV per Np below parallel spins. The list leaves out further states, from −2.1 up.", "The electrons with a U may settle in several states, and this is the lowest that a search found in this cell."]}}